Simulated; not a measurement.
{"material": "amorphous Ti₀.₉Zr₀.₁O₂ on GaN", "family": "amorphous insulators on GaN and silicon carbide", "design": {"channel": "GaN", "host": "Ti", "guest": "Zr", "share": 0.1, "nitrogen": 0}, "what": "one periodic stack of amorphous Ti₀.₉Zr₀.₁O₂ and GaN(0001), with two interfaces", "formula": "Ga120Ti33Zr4H18N120O83", "method": "Quenched from the melt with the learned potential PET-MAD, and partly relaxed in r²SCAN with the channel's inner planes held. The barriers use this stack's line-up, HSE06 edges for the channel, and dielectric-dependent PBE0 edges for the vibrating glass. The channel is two mirrored halves, whose backs are capped with hydrogen and face each other across a gap.", "check_against_measurements": {"summary": "Barriers for holes were compared with 18 photoemission values from three groups, mostly of simple oxides on GaN. A change of insulator within one group's values was 0.63 eV off, against 1.03 eV for predicting no change, but among the metal oxides alone it was hardly better than predicting no change. Barriers for electrons failed the same check (1.6 eV off, no better than no change), and oxynitrides, the interface's own dipole and the other properties are unchecked.", "properties": {"barrier for holes": {"bar": "missed, with an error in a change of 0.63 eV, where 0.5 was allowed and predicting no change gives 1.03", "least_change_taken_as_resolved": "0.65 eV"}}, "failed": {"barrier for electrons": "an error in a change of 1.63 eV, against a bar of 0.50 and 1.60 for predicting no change"}}, "known_limit": "Against 12 measured cases on GaN and SiC, ten of this method's conduction edges were within about 0.8 eV, as often high as low. MgO's was about 3 eV too low, and that of an oxide of Al and Ti 1.5 eV too high. So a change in the barrier for electrons between insulators was no better than predicting none.", "caveats": ["By our own rule, a cell is partly crystallised if its cations' strongest Bragg peak is over half a perfect crystal's. Glassy ones have 0.15 to 0.4 of it, and some lie between.", "The hybrid's gaps of these glasses can miss those of real films by about 2 eV either way. Silica's is 9.9 eV against a measured 8.9 (Afanas'ev and Stesmans, 2000), and MgO's barriers on GaN are 2.3 eV for holes and 0.1 for electrons, against a measured 1.2 and 2.8 (Supardan and colleagues, 2019)."], "against_photoemission": "This very pair wasn't compared. In the check's TiO₂ on GaN, the insulator's conduction edge over the channel's valence edge is 0.53 eV above one group's measured value, and the barrier for holes is 0.34 eV above one group's measured value. This design may miss by another amount.", "quench_ps": 13.8, "partly_crystallised": false, "strongest_bragg_peak_of_the_cations": 0.321, "barriers_ev": {"electrons": 0.862, "holes": 0.82}, "r2scan_gap_at_one_k_point_ev": 2.425, "largest_force_left_ev_angstrom": 0.171, "structure_from_learned_potential": {"lattice_angstrom": [[9.567, 5.524, 0.0], [-9.567, 5.524, 0.0], [0.0, 0.0, 45.771]], "sites_fractional": [["Ga", 0.0011, 0.5024, 0.6118], ["Ga", 0.1664, 0.8308, 0.6136], ["Ga", 0.0009, 0.0028, 0.6152], ["Ga", 0.1663, 0.3329, 0.6103], ["Ga", 0.333, 0.666, 0.6128], ["Ga", 0.3294, 0.1679, 0.6147], ["Ga", 0.5021, 0.5033, 0.6119], ["Ga", 0.6697, 0.8367, 0.6121], ["Ga", 0.4987, 1.0, 0.6111], ["Ga", 0.6688, 0.3341, 0.6145], ["Ga", 0.8334, 0.6671, 0.612], ["Ga", 0.8332, 0.1708, 0.6127], ["N", 0.1686, 0.6668, 0.598], ["N", 0.3308, 0.0015, 0.5999], ["N", 0.1645, 0.1651, 0.5984], ["N", 0.3338, 0.5003, 0.5986], ["N", 0.4999, 0.8327, 0.5989], ["N", 0.5002, 0.333, 0.6005], ["N", 0.6678, 0.6703, 0.5978], ["N", 0.8355, 0.0041, 0.5997], ["N", 0.6668, 0.1685, 0.5986], ["N", 0.8332, 0.498, 0.5985], ["N", 0.0018, 0.837, 0.6002], ["N", 0.9991, 0.3343, 0.5981], ["Ga", 0.167, 0.6667, 0.5559], ["Ga", 0.3324, 0.0003, 0.5568], ["Ga", 0.1662, 0.1656, 0.5562], ["Ga", 0.3336, 0.5004, 0.556], ["Ga", 0.5, 0.8329, 0.5561], ["Ga", 0.5001, 0.3327, 0.557], ["Ga", 0.667, 0.6673, 0.5558], ["Ga", 0.8343, 0.0008, 0.5566], ["Ga", 0.6672, 0.1677, 0.5562], ["Ga", 0.833, 0.4991, 0.5562], ["Ga", 0.0005, 0.8344, 0.557], ["Ga", 0.9995, 0.3334, 0.5558], ["N", 0.0, 0.5, 0.5423], ["N", 0.1667, 0.8333, 0.5423], ["N", 0.0, 0.0, 0.5423], ["N", 0.1667, 0.3333, 0.5423], ["N", 0.3333, 0.6667, 0.5423], ["N", 0.3333, 0.1667, 0.5423], ["N", 0.5, 0.5, 0.5423], ["N", 0.6667, 0.8333, 0.5423], ["N", 0.5, 0.0, 0.5423], ["N", 0.6667, 0.3333, 0.5423], ["N", 0.8333, 0.6667, 0.5423], ["N", 0.8333, 0.1667, 0.5423], ["Ga", 0.0, 0.5, 0.4995], ["Ga", 0.1667, 0.8333, 0.4995], ["Ga", 0.0, 0.0, 0.4995], ["Ga", 0.1667, 0.3333, 0.4995], ["Ga", 0.3333, 0.6667, 0.4995], ["Ga", 0.3333, 0.1667, 0.4995], ["Ga", 0.5, 0.5, 0.4995], ["Ga", 0.6667, 0.8333, 0.4995], ["Ga", 0.5, 0.0, 0.4995], ["Ga", 0.6667, 0.3333, 0.4995], ["Ga", 0.8333, 0.6667, 0.4995], ["Ga", 0.8333, 0.1667, 0.4995], ["N", 0.1667, 0.6667, 0.4855], ["N", 0.3333, 1.0, 0.4855], ["N", 0.1667, 0.1667, 0.4855], ["N", 0.3333, 0.5, 0.4855], ["N", 0.5, 0.8333, 0.4855], ["N", 0.5, 0.3333, 0.4855], ["N", 0.6667, 0.6667, 0.4855], ["N", 0.8333, 1.0, 0.4855], ["N", 0.6667, 0.1667, 0.4855], ["N", 0.8333, 0.5, 0.4855], ["N", 0.0, 0.8333, 0.4855], ["N", 1.0, 0.3333, 0.4855], ["Ga", 0.1667, 0.6667, 0.4428], ["Ga", 0.3333, 1.0, 0.4428], ["Ga", 0.1667, 0.1667, 0.4428], ["Ga", 0.3333, 0.5, 0.4428], ["Ga", 0.5, 0.8333, 0.4428], ["Ga", 0.5, 0.3333, 0.4428], ["Ga", 0.6667, 0.6667, 0.4428], ["Ga", 0.8333, 1.0, 0.4428], ["Ga", 0.6667, 0.1667, 0.4428], ["Ga", 0.8333, 0.5, 0.4428], ["Ga", 0.0, 0.8333, 0.4428], ["Ga", 1.0, 0.3333, 0.4428], ["N", 0.0, 0.5, 0.4288], ["N", 0.1667, 0.8333, 0.4288], ["N", 0.0, 0.0, 0.4288], ["N", 0.1667, 0.3333, 0.4288], ["N", 0.3333, 0.6667, 0.4288], ["N", 0.3333, 0.1667, 0.4288], ["N", 0.5, 0.5, 0.4288], ["N", 0.6667, 0.8333, 0.4288], ["N", 0.5, 0.0, 0.4288], ["N", 0.6667, 0.3333, 0.4288], ["N", 0.8333, 0.6667, 0.4288], ["N", 0.8333, 0.1667, 0.4288], ["Ga", 0.0, 0.5, 0.386], ["Ga", 0.1667, 0.8333, 0.386], ["Ga", 0.0, 0.0, 0.386], ["Ga", 0.1667, 0.3333, 0.386], ["Ga", 0.3333, 0.6667, 0.386], ["Ga", 0.3333, 0.1667, 0.386], ["Ga", 0.5, 0.5, 0.386], ["Ga", 0.6667, 0.8333, 0.386], ["Ga", 0.5, 0.0, 0.386], ["Ga", 0.6667, 0.3333, 0.386], ["Ga", 0.8333, 0.6667, 0.386], ["Ga", 0.8333, 0.1667, 0.386], ["N", 0.1667, 0.6667, 0.372], ["N", 0.3333, 1.0, 0.372], ["N", 0.1667, 0.1667, 0.372], ["N", 0.3333, 0.5, 0.372], ["N", 0.5, 0.8333, 0.372], ["N", 0.5, 0.3333, 0.372], ["N", 0.6667, 0.6667, 0.372], ["N", 0.8333, 1.0, 0.372], ["N", 0.6667, 0.1667, 0.372], ["N", 0.8333, 0.5, 0.372], ["N", 0.0, 0.8333, 0.372], ["N", 1.0, 0.3333, 0.372], ["H", 0.3333, 1.0, 0.3498], ["H", 0.1667, 0.1667, 0.3498], ["H", 0.3333, 0.5, 0.3498], ["H", 0.5, 0.8333, 0.3498], ["H", 0.6667, 0.6667, 0.3498], ["H", 0.6667, 0.1667, 0.3498], ["H", 0.8333, 0.5, 0.3498], ["H", 0.0, 0.8333, 0.3498], ["H", 1.0, 0.3333, 0.3498], ["Ga", 0.9992, 0.5015, 0.002], ["Ga", 0.1623, 0.8319, 0.0012], ["Ga", 0.0014, 0.0008, 0.0003], ["Ga", 0.1673, 0.3344, 0.0016], ["Ga", 0.329, 0.6672, 0.9998], ["Ga", 0.3295, 0.1694, 0.0005], ["Ga", 0.5031, 0.5014, 0.9983], ["Ga", 0.67, 0.84, 0.0003], ["Ga", 0.4963, 0.9989, 1.0], ["Ga", 0.6627, 0.3309, 0.0007], ["Ga", 0.8328, 0.6707, 0.997], ["Ga", 0.832, 0.1666, 0.0007], ["N", 0.165, 0.6677, 0.0157], ["N", 0.3297, 0.0015, 0.0135], ["N", 0.1647, 0.1678, 0.0151], ["N", 0.3363, 0.5025, 0.0128], ["N", 0.4987, 0.8328, 0.0134], ["N", 0.4978, 0.3345, 0.0146], ["N", 0.6669, 0.6702, 0.0127], ["N", 0.8372, 0.0041, 0.0148], ["N", 0.6644, 0.1645, 0.014], ["N", 0.8294, 0.502, 0.0126], ["N", 0.9956, 0.8321, 0.0143], ["N", 0.999, 0.3336, 0.0148], ["Ga", 0.1668, 0.667, 0.0574], ["Ga", 0.3328, 0.0003, 0.0565], ["Ga", 0.1663, 0.1664, 0.0572], ["Ga", 0.3346, 0.5007, 0.0562], ["Ga", 0.4999, 0.8331, 0.0564], ["Ga", 0.4995, 0.3338, 0.0567], ["Ga", 0.6671, 0.667, 0.0558], ["Ga", 0.8344, 0.0007, 0.057], ["Ga", 0.6664, 0.1662, 0.0567], ["Ga", 0.8326, 0.5011, 0.0561], ["Ga", 0.9987, 0.8326, 0.0566], ["Ga", 0.9998, 0.3331, 0.0571], ["N", 0.0, 0.5, 0.0707], ["N", 0.1667, 0.8333, 0.0707], ["N", 0.0, 0.0, 0.0707], ["N", 0.1667, 0.3333, 0.0707], ["N", 0.3333, 0.6667, 0.0707], ["N", 0.3333, 0.1667, 0.0707], ["N", 0.5, 0.5, 0.0707], ["N", 0.6667, 0.8333, 0.0707], ["N", 0.5, 0.0, 0.0707], ["N", 0.6667, 0.3333, 0.0707], ["N", 0.8333, 0.6667, 0.0707], ["N", 0.8333, 0.1667, 0.0707], ["Ga", 0.0, 0.5, 0.1135], ["Ga", 0.1667, 0.8333, 0.1135], ["Ga", 0.0, 0.0, 0.1135], ["Ga", 0.1667, 0.3333, 0.1135], ["Ga", 0.3333, 0.6667, 0.1135], ["Ga", 0.3333, 0.1667, 0.1135], ["Ga", 0.5, 0.5, 0.1135], ["Ga", 0.6667, 0.8333, 0.1135], ["Ga", 0.5, 0.0, 0.1135], ["Ga", 0.6667, 0.3333, 0.1135], ["Ga", 0.8333, 0.6667, 0.1135], ["Ga", 0.8333, 0.1667, 0.1135], ["N", 0.1667, 0.6667, 0.1275], ["N", 0.3333, 1.0, 0.1275], ["N", 0.1667, 0.1667, 0.1275], ["N", 0.3333, 0.5, 0.1275], ["N", 0.5, 0.8333, 0.1275], ["N", 0.5, 0.3333, 0.1275], ["N", 0.6667, 0.6667, 0.1275], ["N", 0.8333, 1.0, 0.1275], ["N", 0.6667, 0.1667, 0.1275], ["N", 0.8333, 0.5, 0.1275], ["N", 0.0, 0.8333, 0.1275], ["N", 1.0, 0.3333, 0.1275], ["Ga", 0.1667, 0.6667, 0.1702], ["Ga", 0.3333, 1.0, 0.1702], ["Ga", 0.1667, 0.1667, 0.1702], ["Ga", 0.3333, 0.5, 0.1702], ["Ga", 0.5, 0.8333, 0.1702], ["Ga", 0.5, 0.3333, 0.1702], ["Ga", 0.6667, 0.6667, 0.1702], ["Ga", 0.8333, 1.0, 0.1702], ["Ga", 0.6667, 0.1667, 0.1702], ["Ga", 0.8333, 0.5, 0.1702], ["Ga", 0.0, 0.8333, 0.1702], ["Ga", 1.0, 0.3333, 0.1702], ["N", 0.0, 0.5, 0.1842], ["N", 0.1667, 0.8333, 0.1842], ["N", 0.0, 0.0, 0.1842], ["N", 0.1667, 0.3333, 0.1842], ["N", 0.3333, 0.6667, 0.1842], ["N", 0.3333, 0.1667, 0.1842], ["N", 0.5, 0.5, 0.1842], ["N", 0.6667, 0.8333, 0.1842], ["N", 0.5, 0.0, 0.1842], ["N", 0.6667, 0.3333, 0.1842], ["N", 0.8333, 0.6667, 0.1842], ["N", 0.8333, 0.1667, 0.1842], ["Ga", 0.0, 0.5, 0.227], ["Ga", 0.1667, 0.8333, 0.227], ["Ga", 0.0, 0.0, 0.227], ["Ga", 0.1667, 0.3333, 0.227], ["Ga", 0.3333, 0.6667, 0.227], ["Ga", 0.3333, 0.1667, 0.227], ["Ga", 0.5, 0.5, 0.227], ["Ga", 0.6667, 0.8333, 0.227], ["Ga", 0.5, 0.0, 0.227], ["Ga", 0.6667, 0.3333, 0.227], ["Ga", 0.8333, 0.6667, 0.227], ["Ga", 0.8333, 0.1667, 0.227], ["N", 0.1667, 0.6667, 0.241], ["N", 0.3333, 1.0, 0.241], ["N", 0.1667, 0.1667, 0.241], ["N", 0.3333, 0.5, 0.241], ["N", 0.5, 0.8333, 0.241], ["N", 0.5, 0.3333, 0.241], ["N", 0.6667, 0.6667, 0.241], ["N", 0.8333, 1.0, 0.241], ["N", 0.6667, 0.1667, 0.241], ["N", 0.8333, 0.5, 0.241], ["N", 0.0, 0.8333, 0.241], ["N", 1.0, 0.3333, 0.241], ["H", 0.3333, 1.0, 0.2632], ["H", 0.1667, 0.1667, 0.2632], ["H", 0.3333, 0.5, 0.2632], ["H", 0.5, 0.8333, 0.2632], ["H", 0.6667, 0.6667, 0.2632], ["H", 0.6667, 0.1667, 0.2632], ["H", 0.8333, 0.5, 0.2632], ["H", 0.0, 0.8333, 0.2632], ["H", 1.0, 0.3333, 0.2632], ["O", 0.8335, 0.192, 0.6542], ["O", 0.6402, 0.0019, 0.9146], ["O", 0.4492, 0.5018, 0.8599], ["Ti", 0.8448, 0.0148, 0.6814], ["O", 0.8248, 0.0112, 0.869], ["O", 0.994, 0.5777, 0.8642], ["Zr", 0.6735, 0.5044, 0.6781], ["Ti", 0.4926, 0.2998, 0.94], ["O", 0.4575, 0.2355, 0.755], ["Ti", 0.6303, 0.1427, 0.674], ["O", 0.4823, 0.7699, 0.7022], ["O", 0.8329, 0.6962, 0.9558], ["Ti", 0.1503, 0.6662, 0.9401], ["Ti", 0.8303, 0.3261, 0.7748], ["O", 0.1205, 0.794, 0.9619], ["O", 0.7727, 0.6316, 0.7659], ["O", 0.4398, 0.2674, 0.8617], ["Ti", 0.9999, 0.8473, 0.9328], ["O", 0.9873, 0.1809, 0.6958], ["Ti", 0.7019, 0.5093, 0.7996], ["O", 0.6319, 0.6533, 0.6986], ["O", 0.1152, 0.1321, 0.7647], ["O", 0.6976, 0.3472, 0.7941], ["Ti", 0.817, 0.1203, 0.8391], ["O", 0.2993, 0.8034, 0.9136], ["Ti", 0.5714, 0.4518, 0.8697], ["O", 0.0696, 0.8294, 0.8541], ["O", 0.8434, 0.1804, 0.9596], ["O", 0.8092, 0.632, 0.65], ["O", 0.2837, 0.6637, 0.9611], ["O", 0.847, 0.8133, 0.8424], ["Ti", 0.7472, 0.8236, 0.877], ["O", 0.1153, 0.479, 0.6998], ["Ti", 0.5116, 0.1144, 0.7435], ["O", 0.3035, 0.9744, 0.7507], ["O", 0.5909, 0.4306, 0.9101], ["O", 0.7056, 0.4939, 0.8416], ["O", 0.2235, 0.3358, 0.8085], ["O", 0.1535, 0.0089, 0.9129], ["O", 0.6324, 0.7563, 0.751], ["O", 0.665, 0.3198, 0.656], ["O", 0.0338, 0.0029, 0.9605], ["O", 0.8147, 0.9029, 0.7124], ["O", 0.0426, 0.7299, 0.9111], ["O", 0.5803, 0.7769, 0.861], ["Zr", 0.468, 0.8277, 0.8383], ["Ti", 0.2005, 0.4392, 0.7321], ["Ti", 0.8873, 0.6597, 0.8533], ["O", 0.6765, 0.8453, 0.6534], ["O", 0.6356, 0.0235, 0.8304], ["O", 0.4479, 0.1385, 0.9153], ["Ti", 0.0086, 0.3304, 0.9428], ["O", 0.9649, 0.0797, 0.818], ["Ti", 0.1426, 0.991, 0.7523], ["O", 0.3201, 0.2055, 0.9606], ["O", 0.1528, 0.3239, 0.9606], ["O", 0.4986, 0.922, 0.7483], ["O", 0.3049, 0.6198, 0.7484], ["O", 0.216, 0.7519, 0.7094], ["O", 0.8648, 0.8891, 0.9148], ["O", 0.3354, 0.9698, 0.8704], ["Ti", 0.5329, 0.6897, 0.6717], ["Ti", 0.793, 0.0098, 0.9325], ["O", 0.2879, 0.1718, 0.6538], ["O", 0.9291, 0.5083, 0.7624], ["Ti", 0.3059, 0.1082, 0.883], ["O", 0.6056, 0.7109, 0.9135], ["O", 0.3572, 0.4275, 0.7507], ["O", 0.2723, 0.7161, 0.8558], ["O", 0.5193, 0.13, 0.7045], ["Ti", 0.3711, 0.2931, 0.7276], ["O", 0.4369, 0.7236, 0.8029], ["Zr", 0.469, 0.6109, 0.7741], ["O", 0.168, 0.7874, 0.6523], ["Zr", 0.2698, 0.327, 0.8504], ["O", 0.9907, 0.8232, 0.7414], ["O", 0.0061, 0.4888, 0.962], ["O", 0.8987, 0.2504, 0.8028], ["O", 0.3414, 0.6637, 0.6543], ["O", 0.7117, 0.896, 0.9619], ["O", 0.4669, 0.9803, 0.9606], ["Ti", 0.0637, 0.2299, 0.7892], ["O", 0.0264, 0.4987, 0.6521], ["O", 0.1778, 0.1055, 0.8527], ["O", 0.6978, 0.039, 0.6979], ["O", 0.2503, 0.3401, 0.7028], ["O", 0.8465, 0.2683, 0.8634], ["Ti", 0.1573, 0.1675, 0.9326], ["O", 0.7643, 0.6469, 0.8852], ["Ti", 0.6153, 0.8849, 0.7256], ["Ti", 0.1673, 0.1709, 0.6798], ["O", 0.5415, 0.5133, 0.7989], ["O", 0.0605, 0.4641, 0.9124], ["O", 0.7044, 0.195, 0.7507], ["O", 0.8122, 0.5924, 0.7109], ["O", 0.5359, 0.4954, 0.9584], ["Ti", 0.9803, 0.6845, 0.774], ["O", 0.506, 0.3667, 0.703], ["O", 0.1431, 0.3177, 0.6507], ["O", 0.0583, 0.3401, 0.7568], ["O", 0.1355, 0.3851, 0.8609], ["O", 0.2805, 0.2659, 0.9043], ["Ti", 0.0057, 0.4218, 0.8735], ["O", 0.2095, 0.1008, 0.7139], ["O", 0.514, 0.0141, 0.6509], ["O", 0.9038, 0.6377, 0.8112], ["O", 0.993, 0.0215, 0.6563], ["O", 0.6214, 0.2977, 0.9615], ["O", 0.1642, 0.7351, 0.7739], ["Ti", 0.788, 0.718, 0.73], ["Ti", 0.67, 0.616, 0.9287], ["Ti", 0.0192, 0.3387, 0.6716], ["O", 0.5139, 0.5308, 0.6519], ["Ti", 0.0304, 0.9552, 0.8292], ["O", 0.0776, 0.9164, 0.7944], ["Ti", 0.1866, 0.665, 0.6737], ["Ti", 0.4644, 0.9767, 0.9229], ["O", 0.9944, 0.1761, 0.9198], ["Ti", 0.1855, 0.7831, 0.8769], ["Ti", 0.2917, 0.7897, 0.7452]]}, "structure_after_r2scan": {"lattice_angstrom": [[9.567, 5.524, 0.0], [-9.567, 5.524, 0.0], [0.0, 0.0, 45.771]], "sites_fractional": [["Ga", 0.0003, 0.4993, 0.6111], ["Ga", 0.1661, 0.8293, 0.6129], ["Ga", 0.9992, 0.0006, 0.615], ["Ga", 0.1658, 0.3302, 0.6098], ["Ga", 0.334, 0.6645, 0.6119], ["Ga", 0.3281, 0.1649, 0.6148], ["Ga", 0.5021, 0.5016, 0.6138], ["Ga", 0.6691, 0.8345, 0.6123], ["Ga", 0.4989, 0.9991, 0.6113], ["Ga", 0.6672, 0.3312, 0.6161], ["Ga", 0.832, 0.6628, 0.6142], ["Ga", 0.8325, 0.1684, 0.6124], ["N", 0.1686, 0.6645, 0.5976], ["N", 0.3311, 0.9997, 0.5996], ["N", 0.1636, 0.1622, 0.5982], ["N", 0.3348, 0.4984, 0.5988], ["N", 0.5005, 0.8321, 0.5988], ["N", 0.4998, 0.3318, 0.6012], ["N", 0.6681, 0.6679, 0.5988], ["N", 0.834, 0.0015, 0.5994], ["N", 0.6663, 0.1679, 0.5989], ["N", 0.8313, 0.4955, 0.5993], ["N", 0.9991, 0.833, 0.6007], ["N", 0.9989, 0.3319, 0.5976], ["Ga", 0.1671, 0.6665, 0.5557], ["Ga", 0.3326, 0.0003, 0.5567], ["Ga", 0.1661, 0.1652, 0.5561], ["Ga", 0.3342, 0.5001, 0.5561], ["Ga", 0.5003, 0.8331, 0.5561], ["Ga", 0.5003, 0.333, 0.5575], ["Ga", 0.6671, 0.6668, 0.5565], ["Ga", 0.834, 0.0004, 0.5566], ["Ga", 0.6672, 0.168, 0.5564], ["Ga", 0.8323, 0.499, 0.5567], ["Ga", 0.9995, 0.8334, 0.5573], ["Ga", 0.9995, 0.3331, 0.5556], ["N", 0.0, 0.5, 0.5423], ["N", 0.1667, 0.8333, 0.5423], ["N", 0.0, 0.0, 0.5423], ["N", 0.1667, 0.3333, 0.5423], ["N", 0.3333, 0.6667, 0.5423], ["N", 0.3333, 0.1667, 0.5423], ["N", 0.5, 0.5, 0.5423], ["N", 0.6667, 0.8333, 0.5423], ["N", 0.5, 0.0, 0.5423], ["N", 0.6667, 0.3333, 0.5423], ["N", 0.8333, 0.6667, 0.5423], ["N", 0.8333, 0.1667, 0.5423], ["Ga", 0.0, 0.5, 0.4995], ["Ga", 0.1667, 0.8333, 0.4995], ["Ga", 0.0, 0.0, 0.4995], ["Ga", 0.1667, 0.3333, 0.4995], ["Ga", 0.3333, 0.6667, 0.4995], ["Ga", 0.3333, 0.1667, 0.4995], ["Ga", 0.5, 0.5, 0.4995], ["Ga", 0.6667, 0.8333, 0.4995], ["Ga", 0.5, 0.0, 0.4995], ["Ga", 0.6667, 0.3333, 0.4995], ["Ga", 0.8333, 0.6667, 0.4995], ["Ga", 0.8333, 0.1667, 0.4995], ["N", 0.1667, 0.6667, 0.4855], ["N", 0.3333, 1.0, 0.4855], ["N", 0.1667, 0.1667, 0.4855], ["N", 0.3333, 0.5, 0.4855], ["N", 0.5, 0.8333, 0.4855], ["N", 0.5, 0.3333, 0.4855], ["N", 0.6667, 0.6667, 0.4855], ["N", 0.8333, 1.0, 0.4855], ["N", 0.6667, 0.1667, 0.4855], ["N", 0.8333, 0.5, 0.4855], ["N", 0.0, 0.8333, 0.4855], ["N", 1.0, 0.3333, 0.4855], ["Ga", 0.1667, 0.6667, 0.4428], ["Ga", 0.3333, 1.0, 0.4428], ["Ga", 0.1667, 0.1667, 0.4428], ["Ga", 0.3333, 0.5, 0.4428], ["Ga", 0.5, 0.8333, 0.4428], ["Ga", 0.5, 0.3333, 0.4428], ["Ga", 0.6667, 0.6667, 0.4428], ["Ga", 0.8333, 1.0, 0.4428], ["Ga", 0.6667, 0.1667, 0.4428], ["Ga", 0.8333, 0.5, 0.4428], ["Ga", 0.0, 0.8333, 0.4428], ["Ga", 1.0, 0.3333, 0.4428], ["N", 0.0, 0.5, 0.4288], ["N", 0.1667, 0.8333, 0.4288], ["N", 0.0, 0.0, 0.4288], ["N", 0.1667, 0.3333, 0.4288], ["N", 0.3333, 0.6667, 0.4288], ["N", 0.3333, 0.1667, 0.4288], ["N", 0.5, 0.5, 0.4288], ["N", 0.6667, 0.8333, 0.4288], ["N", 0.5, 0.0, 0.4288], ["N", 0.6667, 0.3333, 0.4288], ["N", 0.8333, 0.6667, 0.4288], ["N", 0.8333, 0.1667, 0.4288], ["Ga", 0.0, 0.5, 0.386], ["Ga", 0.1667, 0.8333, 0.386], ["Ga", 0.0, 0.0, 0.386], ["Ga", 0.1667, 0.3333, 0.386], ["Ga", 0.3333, 0.6667, 0.386], ["Ga", 0.3333, 0.1667, 0.386], ["Ga", 0.5, 0.5, 0.386], ["Ga", 0.6667, 0.8333, 0.386], ["Ga", 0.5, 0.0, 0.386], ["Ga", 0.6667, 0.3333, 0.386], ["Ga", 0.8333, 0.6667, 0.386], ["Ga", 0.8333, 0.1667, 0.386], ["N", 0.1667, 0.6667, 0.372], ["N", 0.3333, 1.0, 0.372], ["N", 0.1667, 0.1667, 0.372], ["N", 0.3333, 0.5, 0.372], ["N", 0.5, 0.8333, 0.372], ["N", 0.5, 0.3333, 0.372], ["N", 0.6667, 0.6667, 0.372], ["N", 0.8333, 1.0, 0.372], ["N", 0.6667, 0.1667, 0.372], ["N", 0.8333, 0.5, 0.372], ["N", 0.0, 0.8333, 0.372], ["N", 1.0, 0.3333, 0.372], ["H", 0.3333, 1.0, 0.3498], ["H", 0.1667, 0.1667, 0.3498], ["H", 0.3333, 0.5, 0.3498], ["H", 0.5, 0.8333, 0.3498], ["H", 0.6667, 0.6667, 0.3498], ["H", 0.6667, 0.1667, 0.3498], ["H", 0.8333, 0.5, 0.3498], ["H", 0.0, 0.8333, 0.3498], ["H", 1.0, 0.3333, 0.3498], ["Ga", 0.0012, 0.5011, 0.0002], ["Ga", 0.1639, 0.8315, 0.0003], ["Ga", 0.004, 0.0017, 0.0003], ["Ga", 0.1684, 0.3351, 0.0014], ["Ga", 0.3313, 0.6683, 0.9996], ["Ga", 0.3326, 0.1699, 0.0017], ["Ga", 0.5028, 0.5015, 0.9997], ["Ga", 0.6724, 0.8404, 0.9998], ["Ga", 0.4986, 0.9997, 0.0], ["Ga", 0.6636, 0.3318, 0.0006], ["Ga", 0.8353, 0.6711, 0.9974], ["Ga", 0.835, 0.1682, 0.9996], ["N", 0.1658, 0.6673, 0.015], ["N", 0.3314, 0.0003, 0.0135], ["N", 0.1665, 0.1689, 0.0152], ["N", 0.3361, 0.5032, 0.0132], ["N", 0.5012, 0.8335, 0.0133], ["N", 0.5, 0.3357, 0.0152], ["N", 0.6694, 0.6709, 0.013], ["N", 0.8389, 0.0051, 0.0143], ["N", 0.6672, 0.1656, 0.0136], ["N", 0.8325, 0.5021, 0.0123], ["N", 0.9985, 0.833, 0.0141], ["N", 0.0004, 0.3344, 0.0144], ["Ga", 0.1666, 0.6667, 0.0569], ["Ga", 0.3328, 0.9998, 0.0565], ["Ga", 0.1662, 0.1667, 0.0572], ["Ga", 0.3342, 0.5008, 0.0563], ["Ga", 0.5002, 0.8331, 0.0562], ["Ga", 0.5, 0.334, 0.0571], ["Ga", 0.6676, 0.6674, 0.056], ["Ga", 0.8345, 0.001, 0.0566], ["Ga", 0.667, 0.1664, 0.0565], ["Ga", 0.8334, 0.501, 0.0559], ["Ga", 0.9993, 0.8328, 0.0565], ["Ga", 0.9998, 0.3333, 0.0568], ["N", 0.0, 0.5, 0.0707], ["N", 0.1667, 0.8333, 0.0707], ["N", 0.0, 0.0, 0.0707], ["N", 0.1667, 0.3333, 0.0707], ["N", 0.3333, 0.6667, 0.0707], ["N", 0.3333, 0.1667, 0.0707], ["N", 0.5, 0.5, 0.0707], ["N", 0.6667, 0.8333, 0.0707], ["N", 0.5, 0.0, 0.0707], ["N", 0.6667, 0.3333, 0.0707], ["N", 0.8333, 0.6667, 0.0707], ["N", 0.8333, 0.1667, 0.0707], ["Ga", 0.0, 0.5, 0.1135], ["Ga", 0.1667, 0.8333, 0.1135], ["Ga", 0.0, 0.0, 0.1135], ["Ga", 0.1667, 0.3333, 0.1135], ["Ga", 0.3333, 0.6667, 0.1135], ["Ga", 0.3333, 0.1667, 0.1135], ["Ga", 0.5, 0.5, 0.1135], ["Ga", 0.6667, 0.8333, 0.1135], ["Ga", 0.5, 0.0, 0.1135], ["Ga", 0.6667, 0.3333, 0.1135], ["Ga", 0.8333, 0.6667, 0.1135], ["Ga", 0.8333, 0.1667, 0.1135], ["N", 0.1667, 0.6667, 0.1275], ["N", 0.3333, 1.0, 0.1275], ["N", 0.1667, 0.1667, 0.1275], ["N", 0.3333, 0.5, 0.1275], ["N", 0.5, 0.8333, 0.1275], ["N", 0.5, 0.3333, 0.1275], ["N", 0.6667, 0.6667, 0.1275], ["N", 0.8333, 1.0, 0.1275], ["N", 0.6667, 0.1667, 0.1275], ["N", 0.8333, 0.5, 0.1275], ["N", 0.0, 0.8333, 0.1275], ["N", 1.0, 0.3333, 0.1275], ["Ga", 0.1667, 0.6667, 0.1702], ["Ga", 0.3333, 1.0, 0.1702], ["Ga", 0.1667, 0.1667, 0.1702], ["Ga", 0.3333, 0.5, 0.1702], ["Ga", 0.5, 0.8333, 0.1702], ["Ga", 0.5, 0.3333, 0.1702], ["Ga", 0.6667, 0.6667, 0.1702], ["Ga", 0.8333, 1.0, 0.1702], ["Ga", 0.6667, 0.1667, 0.1702], ["Ga", 0.8333, 0.5, 0.1702], ["Ga", 0.0, 0.8333, 0.1702], ["Ga", 1.0, 0.3333, 0.1702], ["N", 0.0, 0.5, 0.1842], ["N", 0.1667, 0.8333, 0.1842], ["N", 0.0, 0.0, 0.1842], ["N", 0.1667, 0.3333, 0.1842], ["N", 0.3333, 0.6667, 0.1842], ["N", 0.3333, 0.1667, 0.1842], ["N", 0.5, 0.5, 0.1842], ["N", 0.6667, 0.8333, 0.1842], ["N", 0.5, 0.0, 0.1842], ["N", 0.6667, 0.3333, 0.1842], ["N", 0.8333, 0.6667, 0.1842], ["N", 0.8333, 0.1667, 0.1842], ["Ga", 0.0, 0.5, 0.227], ["Ga", 0.1667, 0.8333, 0.227], ["Ga", 0.0, 0.0, 0.227], ["Ga", 0.1667, 0.3333, 0.227], ["Ga", 0.3333, 0.6667, 0.227], ["Ga", 0.3333, 0.1667, 0.227], ["Ga", 0.5, 0.5, 0.227], ["Ga", 0.6667, 0.8333, 0.227], ["Ga", 0.5, 0.0, 0.227], ["Ga", 0.6667, 0.3333, 0.227], ["Ga", 0.8333, 0.6667, 0.227], ["Ga", 0.8333, 0.1667, 0.227], ["N", 0.1667, 0.6667, 0.241], ["N", 0.3333, 1.0, 0.241], ["N", 0.1667, 0.1667, 0.241], ["N", 0.3333, 0.5, 0.241], ["N", 0.5, 0.8333, 0.241], ["N", 0.5, 0.3333, 0.241], ["N", 0.6667, 0.6667, 0.241], ["N", 0.8333, 1.0, 0.241], ["N", 0.6667, 0.1667, 0.241], ["N", 0.8333, 0.5, 0.241], ["N", 0.0, 0.8333, 0.241], ["N", 1.0, 0.3333, 0.241], ["H", 0.3333, 1.0, 0.2632], ["H", 0.1667, 0.1667, 0.2632], ["H", 0.3333, 0.5, 0.2632], ["H", 0.5, 0.8333, 0.2632], ["H", 0.6667, 0.6667, 0.2632], ["H", 0.6667, 0.1667, 0.2632], ["H", 0.8333, 0.5, 0.2632], ["H", 0.0, 0.8333, 0.2632], ["H", 1.0, 0.3333, 0.2632], ["O", 0.8366, 0.185, 0.6533], ["O", 0.6516, 0.9991, 0.9145], ["O", 0.4625, 0.5131, 0.8624], ["Ti", 0.8388, 0.0178, 0.6807], ["O", 0.8381, 0.0078, 0.8693], ["O", 0.0072, 0.5824, 0.858], ["Zr", 0.6721, 0.5062, 0.6822], ["Ti", 0.4896, 0.2913, 0.938], ["O", 0.3918, 0.1799, 0.7571], ["Ti", 0.6056, 0.1348, 0.677], ["O", 0.4961, 0.7928, 0.7017], ["O", 0.8376, 0.6933, 0.9562], ["Ti", 0.1617, 0.6678, 0.9384], ["Ti", 0.7514, 0.2621, 0.7759], ["O", 0.127, 0.7939, 0.9607], ["O", 0.6665, 0.5871, 0.7651], ["O", 0.4529, 0.283, 0.8614], ["Ti", 0.0115, 0.8487, 0.9316], ["O", 0.9895, 0.1783, 0.6955], ["Ti", 0.6522, 0.4702, 0.7994], ["O", 0.6118, 0.6401, 0.7019], ["O", 0.0479, 0.0969, 0.7595], ["O", 0.631, 0.2977, 0.796], ["Ti", 0.8271, 0.1141, 0.8398], ["O", 0.3111, 0.8085, 0.9126], ["Ti", 0.5877, 0.4701, 0.8718], ["O", 0.0764, 0.8337, 0.8509], ["O", 0.8546, 0.1782, 0.9586], ["O", 0.8068, 0.6214, 0.6525], ["O", 0.2922, 0.6668, 0.9605], ["O", 0.8598, 0.8161, 0.8378], ["Ti", 0.7631, 0.8164, 0.876], ["O", 0.1226, 0.4716, 0.6975], ["Ti", 0.4429, 0.0574, 0.7448], ["O", 0.248, 0.9175, 0.7503], ["O", 0.6136, 0.4424, 0.9122], ["O", 0.7003, 0.4912, 0.8389], ["O", 0.2021, 0.3188, 0.8016], ["O", 0.1579, 0.0152, 0.9126], ["O", 0.6296, 0.7867, 0.7515], ["O", 0.6568, 0.3123, 0.6578], ["O", 0.0388, 0.0051, 0.9606], ["O", 0.8123, 0.8996, 0.7099], ["O", 0.0552, 0.7363, 0.9093], ["O", 0.6036, 0.7752, 0.8578], ["Zr", 0.485, 0.8198, 0.8359], ["Ti", 0.204, 0.4263, 0.7297], ["Ti", 0.8919, 0.6589, 0.8453], ["O", 0.6723, 0.8426, 0.6538], ["O", 0.6421, 0.0195, 0.8306], ["O", 0.4621, 0.1393, 0.9145], ["Ti", 0.0193, 0.3315, 0.94], ["O", 0.9592, 0.0803, 0.8179], ["Ti", 0.1071, 0.9719, 0.7566], ["O", 0.3255, 0.1975, 0.9621], ["O", 0.1593, 0.3256, 0.9604], ["O", 0.443, 0.8782, 0.751], ["O", 0.3084, 0.6049, 0.7467], ["O", 0.2042, 0.7342, 0.7064], ["O", 0.876, 0.8869, 0.9144], ["O", 0.3297, 0.9823, 0.8705], ["Ti", 0.5263, 0.6946, 0.6728], ["Ti", 0.8035, 0.0066, 0.9324], ["O", 0.2848, 0.1563, 0.6537], ["O", 0.826, 0.4172, 0.7536], ["Ti", 0.3151, 0.1299, 0.8827], ["O", 0.6231, 0.6998, 0.9091], ["O", 0.3555, 0.409, 0.7491], ["O", 0.2936, 0.7371, 0.8542], ["O", 0.4746, 0.0831, 0.7061], ["Ti", 0.3644, 0.2741, 0.7258], ["O", 0.4432, 0.6999, 0.8021], ["Zr", 0.4747, 0.5934, 0.7719], ["O", 0.168, 0.7826, 0.6511], ["Zr", 0.3081, 0.3509, 0.8393], ["O", 0.9422, 0.8064, 0.7506], ["O", 0.0139, 0.4878, 0.9602], ["O", 0.8736, 0.2333, 0.7982], ["O", 0.3443, 0.6607, 0.6535], ["O", 0.7154, 0.8851, 0.9608], ["O", 0.4765, 0.981, 0.9604], ["Ti", 0.0373, 0.2198, 0.7848], ["O", 0.0247, 0.4924, 0.6511], ["O", 0.1898, 0.1328, 0.853], ["O", 0.7007, 0.0554, 0.6987], ["O", 0.2598, 0.3299, 0.7001], ["O", 0.8872, 0.2787, 0.8609], ["Ti", 0.1677, 0.1677, 0.9349], ["O", 0.7905, 0.6503, 0.8788], ["Ti", 0.6005, 0.9128, 0.7296], ["Ti", 0.1612, 0.1545, 0.6794], ["O", 0.4819, 0.461, 0.8054], ["O", 0.0809, 0.4711, 0.9096], ["O", 0.6395, 0.1108, 0.7533], ["O", 0.8087, 0.6031, 0.7175], ["O", 0.5248, 0.5012, 0.9596], ["Ti", 0.9047, 0.606, 0.7601], ["O", 0.5229, 0.3467, 0.7069], ["O", 0.1432, 0.3109, 0.6498], ["O", 0.0604, 0.3405, 0.753], ["O", 0.1795, 0.4142, 0.8548], ["O", 0.3183, 0.2728, 0.9111], ["Ti", 0.0431, 0.4399, 0.869], ["O", 0.1972, 0.0862, 0.7131], ["O", 0.5132, 0.0096, 0.6511], ["O", 0.863, 0.6051, 0.7994], ["O", 0.9852, 0.0154, 0.6557], ["O", 0.6206, 0.304, 0.9618], ["O", 0.0812, 0.647, 0.7628], ["Ti", 0.7562, 0.7308, 0.7317], ["Ti", 0.6659, 0.61, 0.9337], ["Ti", 0.0184, 0.3298, 0.6706], ["O", 0.5176, 0.5323, 0.6538], ["Ti", 0.0443, 0.9749, 0.8309], ["O", 0.1165, 0.9637, 0.797], ["Ti", 0.1821, 0.654, 0.671], ["Ti", 0.4757, 0.9767, 0.9227], ["O", 0.0096, 0.1783, 0.9188], ["Ti", 0.1957, 0.7963, 0.8746], ["Ti", 0.2476, 0.7426, 0.7436]]}, "definitions": "The barrier for holes is the channel's valence edge less the insulator's, and that for electrons is the insulator's conduction edge less the channel's. By our own rule, the glass's valence edge passes over one filled level for every 20 anions, which in oxides usually puts it 0.2 to 0.7 eV under the highest, and with nitrogen can put it further. Its conduction edge passes over up to as many empty levels that are spread over fewer than ten atoms.", "run_times": ["r²SCAN and HSE06 on the channel's crystal (4 atoms): 11 s on 16 vCPUs (Intel Xeon).", "melt, quench and vibrations of the glass with PET-MAD, 6 runs (102 atoms): 1,871 to 3,181 s each on 4 vCPUs (AMD EPYC).", "r²SCAN relaxation of the glass in the DFT code, 6 runs (102 atoms): 281 to 571 s each on 16 vCPUs (AMD EPYC, Intel Xeon).", "levels of the glass in the DFT code, once with HSE06 and twice with dielectric-dependent PBE0, 6 runs (102 atoms): 290 to 470 s each on 16 vCPUs (AMD EPYC, Intel Xeon).", "melt and quench of the insulator on the channel with PET-MAD, 10 runs (288 atoms): 805 to 1,889 s each on 16 vCPUs (AMD EPYC, Intel Xeon).", "r²SCAN relaxation of the stack in the DFT code, 10 runs (378 atoms): 375 to 656 s each on 16 vCPUs (AMD EPYC, Intel Xeon)."]}